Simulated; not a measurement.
{"formula": "Rb2LaPuTe4", "space_group": "P2/m", "property": "magnetic ground state among collinear orders", "method": {"name": "r²SCAN+rVV10", "program": "dft", "known_error": "On compounds of Ce, Yb and the actinides in our tests, it told rightly whether a magnet has a net moment or is an antiferromagnet in 29 of 41, and gave moments to 30 of 43 that have no magnetic order."}, "notes": ["The moments are spins alone, and a site's is that within a sphere whose radius is about 0.4 of its atom's shortest bond.", "A label such as Te2 counts that element's sites, in the structure's order.", "The values with spin–orbit coupling rest on a further run, with no atom moved and the spins started along c. All the others leave it out. A small change in an actinide's spin doesn't show that the coupling matters little.", "A partly filled 5f shell has several states in r²SCAN, and a calculation can end in one that is up to 0.1 eV per atom above the lowest, with another gap and another ranking of the magnetic orders.", "The moments on plutonium are the spins alone, without the orbital moment, which opposes the spin and is usually as large or larger. The real moments on plutonium, and their order, may be quite different, or they may vanish. With five 5f electrons plutonium's real moment is about 1 μB at most, and with six it is zero, so a larger spin here doesn't mean a larger real moment.", "With moments on an open 5f shell, the gap in r²SCAN+rVV10 was typically one to two thirds of HSE06's in our tests, both without spin–orbit coupling, which may narrow them."], "caution": "Some of these results are doubtful; see the notes after them.", "structure": {"cell": {"a": 8.045, "b": 4.687, "c": 8.816, "beta": 107.94}, "sites": [["Rb", "1a", 0, 0, 0], ["Rb", "1e", 0.5, 0.5, 0], ["La", "1f", 0, 0.5, 0.5], ["Pu", "1g", 0.5, 0, 0.5], ["Te", "2m", 0.2419, 0, 0.7088], ["Te", "2n", 0.2711, 0.5, 0.295]], "relaxed_in": "r²SCAN+rVV10", "starting_structure": "a calculated one from the Alexandria database"}, "values": {"magnetic_order": "ferromagnetic", "kind_of_order_is_decided_in_this_method": false, "net_moment_μB_per_formula_unit": 5.0, "magnetisation_T": 0.18, "site_moments_μB": {"Pu": 4.97, "Te2": -0.05}, "with_spin_orbit": {"sizes_of_spin_moments_μB": {"Pu": 4.8}, "net_spin_moment_μB_per_formula_unit": 4.87}, "without_it_on_the_same_k_points": {"sizes_of_spin_moments_μB": {"Pu": 4.97}, "net_spin_moment_μB_per_formula_unit": 5.0}, "list_of_orders": [{"order": "spins opposed in all of the Pu–Pu pairs at 4.69 Å, none at 8.05 Å and all at 8.82 Å", "energy_meV_per_magnetic_atom": -2.2}, {"order": "spins opposed in all of the Pu–Pu pairs at 4.69 Å, all at 8.05 Å and none at 8.82 Å", "energy_meV_per_magnetic_atom": -1.6}, {"order": "spins opposed in none of the Pu–Pu pairs at 4.69 Å, none at 8.05 Å and all at 8.82 Å", "energy_meV_per_magnetic_atom": -1.2}, {"order": "spins opposed in none of the Pu–Pu pairs at 4.69 Å, all at 8.05 Å and all at 8.82 Å", "energy_meV_per_magnetic_atom": -0.8}, {"order": "parallel spins", "energy_meV_per_magnetic_atom": 0}]}, "ground_state": {"method": "r²SCAN+rVV10", "program": "dft", "energy_above_hull_meV_per_atom": 1}, "notes_on_the_results": {"notes": ["By their coarse meshes of k-points, the list's energies can be several meV off.", "The magnetic order is undecided, since the lowest states are too close to rank with confidence. One of them has opposed spins and no net moment, and the values are for another.", "This is the lowest state found from eight collinear starts. The list's distances and energies, per Pu, are from rougher runs with fewer k-points, on the structure relaxed from parallel spins. With the two compared states relaxed and with the full k-points, the best other state (spins opposed in all of the pairs at 4.69 Å, none at 8.05 Å and none at 8.82 Å) lies 0.6 meV per Pu higher. The gap depends on the order: in r²SCAN+rVV10 and on the same k-points, another state, with opposed spins and no net moment, has a gap that is 0.41 eV wider. The list leaves out further states, from −0.6 up."]}}